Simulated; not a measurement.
{"formula": "EuPt2InSi", "space_group": "P4/nmm", "property": "Bader charges", "method": {"name": "r²SCAN, with Bader's analysis of the density", "program": "our DFT code", "known_error": "In our tests on over 100 crystals, our DFT code's and VASP's mean charges of an element differed by 0.01 e in the median, and by about 0.3 e at most, in perchlorates, where our DFT code's match a calculation with all the electrons."}, "notes": ["Sites are numbered by element in the order of the structure's list, and are given only where an element's atoms differ by 0.05 e or more.", "A Bader charge is not an oxidation state: in a salt it's usually smaller, and in an alloy it also counts how the atoms share the space.", "Our own script averages the atoms' charges, and gives any maximum of the density on a bond between two like atoms of a non-metal or metalloid to those atoms.", "Electrons between the atoms, as in an electride, count as an atom's unless the density has a maximum there.", "The values leave out spin–orbit coupling.", "The remaining notes are on the crystal's structure and ground state.", "r²SCAN puts Eu's filled 4f levels too high, which narrows the gap of a compound of divalent Eu or closes it, and its volume can be 5% too small.", "r²SCAN can choose the wrong magnetic order in a metal."], "values": {"mean_charges_e": {"Eu": 1.46, "Pt": -1.44, "In": 0.38, "Si": 1.03}, "charges_of_unlike_sites_e": {"Pt1": -1.27, "Pt2": -1.61}, "mean_basin_volumes_Å3": {"Eu": 18.6, "Pt": 24.9, "In": 19.6, "Si": 11.6}}, "structure": {"origin_choice": 2, "cell": {"a": 4.316, "c": 10.693}, "sites": [["Eu", "2c", 0.25, 0.25, 0.2353], ["Pt", "2a", 0.75, 0.25, 0], ["Pt", "2c", 0.25, 0.25, 0.6665], ["In", "2b", 0.75, 0.25, 0.5], ["Si", "2c", 0.25, 0.25, 0.8866]], "relaxed_in": "r²SCAN", "starting_structure": "a calculated one from the Open Quantum Materials Database"}, "ground_state": {"method": "r²SCAN", "program": "our DFT code", "energy_above_hull_meV_per_atom": 0, "magnetic_order": "antiferromagnetic"}, "notes_on_the_results": {"notes": ["The remaining notes are on the crystal's structure and ground state.", "Spin–orbit coupling takes the ground state's density of states at the Fermi level from 0.73 to 0.88 per eV per atom."]}, "run_times": {"this_property": ["Our DFT code, r²SCAN single point with Bader charges (20 atoms, 216 k-points, spin-polarised): 2.8 min on 16 vCPUs (Intel Xeon)."]}}